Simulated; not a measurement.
{"formula": "BaCuAsS4", "space_group": "I-4", "property": "band gap under pressure", "method": {"name": "r²SCAN+rVV10, from cells of slightly less and more volume with the shape and atoms relaxed, at 0 K", "program": "dft", "known_error": "In our tests of r²SCAN on nine mostly stiff crystals without moments, the gap's dE/d ln V was on average 1.0 eV from the measured one and its dE/dP 7 meV per GPa, though a soft crystal's error per GPa can be many times that."}, "notes": ["The remaining notes are on the crystal's structure and ground state.", "r²SCAN+rVV10 puts Cu's and Ag's filled d levels too high, so such a compound's gap is typically 0.6 to 1.1 eV too narrow, and can close."], "structure": {"cell": {"a": 6.86, "c": 7.837}, "sites": [["Ba", "2a", 0, 0, 0], ["Cu", "2b", 0, 0, 0.5], ["As", "2c", 0, 0.5, 0.25], ["S", "8g", 0.1514, 0.2479, 0.3664]], "relaxed_in": "r²SCAN+rVV10", "starting_structure": "a calculated one from the Alexandria database"}, "values": {"gap_slope_with_pressure_meV_per_GPa": -37.0, "gap_slope_with_log_volume_eV": 1.19, "least_direct_gap_slope_with_log_volume_eV": 1.19, "hydrostatic_bulk_modulus_GPa": 32.1}, "ground_state": {"method": "r²SCAN+rVV10", "program": "dft", "energy_above_hull_meV_per_atom": 115, "band_gap_eV": 1.25, "magnetic_order": "none"}, "notes_on_the_results": {"notes": ["With 2% less and more volume (steps of 0.02 in ln V), and the shape and atoms relaxed, the pressure changes by +0.67 and −0.61 GPa, which is a bulk modulus of 32.1 GPa. Each 1% of volume changes a by 0.19% and c by 0.63%.", "The r²SCAN+rVV10 gap changes by −25 meV when squeezed and by +22 meV when stretched, so dE/d ln V is 1.19 eV and dE/dP is −37.0 meV per GPa.", "The gap stays direct, so the least direct gap has nearly the same slope."]}, "run_times": {"this_property": ["r²SCAN+rVV10 relaxation in a fixed cell, 7 runs (7 atoms, 192 k-points): from 7 s (2 steps) to 10 s (4 steps) on 16 vCPUs, summing to 57 s.", "r²SCAN+rVV10 single point with band energies, 3 runs (7 atoms, 4×4×4 k-mesh, bands at 34 k-points): 10 to 11 s each on 4 vCPUs (Intel Xeon), summing to 31 s.", "Together these used 17 vCPU-minutes."]}}